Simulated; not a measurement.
{"formula": "Pd2AgAu3", "space_group": "P4/mmm", "property": "plasma frequency and Fermi velocity", "method": {"name": "r²SCAN", "program": "The DFT code and BoltzTraP2 26.3.1", "known_error": "In our tests on 28 metals, its plasma frequencies missed the measured ones by 13% in the median and were mostly too high, most of all in the magnets Fe and FeSn, at 1.7 and 2.6 times the measured."}, "notes": ["BoltzTraP2 interpolated the bands from 207 irreducible k-points. The sums over the Fermi surface are at 300 K, without spin–orbit coupling. The plasma frequency is Drude's, unscreened. All electrons are taken to have one mean free path λ, which isn't calculated. Correlations that make electrons heavier are left out."], "values": {"plasma_frequency_eV": 6.62, "rms_fermi_velocity_1e5_m_per_s": 8.37, "resistivity_times_mean_free_path_1e-16_ohm_m2": 10.3, "lowest_plasma_frequency_eV": 5.97, "highest_plasma_frequency_eV": 6.93, "resistivity_times_mean_free_path_along_best_axis_1e-16_ohm_m2": 8.86, "resistivity_times_mean_free_path_along_worst_axis_1e-16_ohm_m2": 15.0}, "structure": {"cell": {"a": 2.881, "c": 11.958}, "sites": [["Pd", "2g", 0, 0, 0.3363], ["Ag", "1a", 0, 0, 0], ["Au", "1d", 0.5, 0.5, 0.5], ["Au", "2h", 0.5, 0.5, 0.1731]], "relaxed_in": "r²SCAN", "starting_structure": "a calculated one from the Alexandria database"}, "ground_state": {"method": "r²SCAN", "program": "dft", "energy_above_hull_meV_per_atom": 22, "magnetic_order": "none"}, "notes_on_the_results": {"notes": ["The plasma frequency is 6.93 eV in the ab plane and 5.97 along c, with a root mean square of 6.62. On their own k-mesh, these sums have 0.40 states per eV and atom at the Fermi level.", "The resistivity times λ is 8.86 × 10⁻¹⁶ Ω m² in the ab plane and 15.0 along c, with a harmonic mean of 10.3.", "The remaining notes are on the crystal's structure and ground state.", "The crystal lies 22 meV per atom above another structure of this formula, one from Alexandria in space group Fddd."]}, "run_times": {"this_property": ["r²SCAN single point with band energies, 3 runs (6 atoms, 484 k-points): from 15 s (bands at 90 k-points) to 43 s (bands at 320 k-points) on 4 vCPUs, summing to 78 s.", "BoltzTraP2, band interpolation and Boltzmann transport, 2 runs (6 atoms, 7 bands): 14 s (90 irreducible k-points) and 14 s (207 irreducible k-points) on 4 vCPUs (AMD EPYC).", "Together these used 7.1 vCPU-minutes."]}}